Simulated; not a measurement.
{"formula": "TeS", "space_group": "P2_12_12_1", "property": "Bader charges", "method": {"name": "r²SCAN+rVV10, with Bader's analysis of the density", "program": "our DFT code", "known_error": "In our tests on over 100 crystals, our DFT code's and VASP's mean charges of an element differed by 0.01 e in the median, and by about 0.3 e at most, in perchlorates, where our DFT code's match a calculation with all the electrons."}, "notes": ["Sites are numbered by element in the order of the structure's list, and are given only where an element's atoms differ by 0.05 e or more.", "A Bader charge is not an oxidation state: in a salt it's usually smaller, and in an alloy it also counts how the atoms share the space.", "Our own script averages the atoms' charges, and gives any maximum of the density on a bond between two like atoms of a non-metal or metalloid to those atoms.", "The values leave out spin–orbit coupling.", "The remaining notes are on the crystal's structure and ground state.", "Without spin–orbit coupling, a narrow gap in r²SCAN+rVV10 of a compound of Sb, Te, Hg or Tl can be too wide as well as too narrow."], "values": {"mean_charges_e": {"Te": 0.58, "S": -0.58}, "charges_of_unlike_sites_e": {"Te1": 0.56, "Te2": 0.61}, "mean_basin_volumes_Å3": {"Te": 34.3, "S": 30.1}}, "structure": {"cell": {"a": 6.625, "b": 7.472, "c": 10.434}, "sites": [["Te", "4a", 0.2208, 0.0375, 0.3925], ["Te", "4a", 0.2554, 0.3637, 0.6928], ["S", "4a", 0.0764, 0.5583, 0.552], ["S", "4a", 0.1279, 0.0796, 0.6133]], "relaxed_in": "r²SCAN+rVV10", "starting_structure": "a calculated one from the Alexandria database"}, "ground_state": {"method": "r²SCAN+rVV10", "program": "our DFT code", "energy_above_hull_meV_per_atom": 95, "magnetic_order": "none"}, "notes_on_the_results": {"notes": ["The remaining notes are on the crystal's structure and ground state.", "Another structure of this formula, one built by analogy with a form of TeSe, in space group P1, lies 56 meV per atom below the crystal."]}, "run_times": {"this_property": ["Our DFT code, r²SCAN+rVV10 single point with Bader charges (16 atoms, 90 k-points): 25 s on 16 vCPUs (AMD EPYC)."]}}